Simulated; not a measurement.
{"material": "amorphous SiO₂/largely crystalline HfO₂ with an oxide layer of 50% Ge and 50% Ra", "family": "dipole layers between amorphous silica and largely crystalline hafnia", "design": {"dopant": "Ra", "codopant": "Ge", "share": 50}, "added_cations_1e14_per_cm2": {"Ge": 3.63, "Ra": 3.63}, "method": "Learned potentials made this structure. NEP89 quenched the two films, and PET-MAD relaxed them, and then, with every mass set to 25 u, melted the middle of the stack at 5000 K, held it at 3200 K for 4.5 ps, cooled it to 1400 K in 9 ps and then to 100 K, and relaxed it. r²SCAN at 500 eV (PAW, Γ point, dipole correction) then relaxed it for up to 12 steps, towards 0.12 eV/Å. Atoms tagged 0 stayed where the potentials put them, and those tagged 2 moved as one body. The undoped stacks' and crystalline oxides' values were calculated beforehand in the DFT code, with the same PAW files. A threshold shift is the vacuum step of a blank, which is the same stack with a layer of HfO₂, less this stack's.", "check_against_measurements": "This method missed its check: for six elements, differences between mean shifts were 0.32 V off, where 0.25 was allowed and predicting no change gives 0.44. That supports a large change's direction, and not its size. The other quantities are unchecked. No measured shift was compared for Ge. No measured shift was compared for Ra.", "limits": "There is no silicon channel, gate metal or fixed charge, and the layer was put at the interface by hand. The potentials have no explicit long-range electrostatics. PET-MAD's energies favour large dipoles more than r²SCAN's do, so it probably exaggerates differences between layers. The slab's free faces can set its gap. The melt's height is fixed by an assumed volume for each oxide, which the added thickness mostly repeats.", "note": "This is one small glass. Its step scatters from glass to glass by 0.6 to 1.2 V, depending on the layer, so only the mean of many is a prediction. A state's shares are as the DFT code divides it among the atoms, and another division would give other shares.", "zero_of_the_shifts": "The blank only adds HfO₂ to HfO₂, which should shift nothing, yet its vacuum step lies 0.26 ± 0.05 V from that of the stack with no layer, for an unknown cause. So the zero of these shifts is unsure by about that much, and those from the blank were mostly more negative than the measured ones.", "threshold_shift_of_all_cells_V": {"mean": -0.895, "standard_error": 0.082, "cells": 118, "mean_from_the_stack_with_no_layer": -0.644}, "r2SCAN": {"vacuum_step_hafnia_less_silica_eV": -0.106, "slab_gap_eV": 4.072, "highest_filled_state_shares": {"O": 0.93, "Si": 0.0, "Hf": 0.04, "Ra": 0.03, "Ge": 0.0}, "lowest_empty_state_shares": {"O": 0.66, "Si": 0.11, "Hf": 0.05, "Ra": 0.06, "Ge": 0.11}, "threshold_shift_V": -1.748, "largest_force_left_eV_per_angstrom": 0.514, "dopants": {"Ge": {"effective_coordination_number": 4.13, "oxygen_bond_angstrom": 1.779, "share_of_its_oxygens_on_Si": 0.08, "share_of_its_oxygens_on_Hf": 0.54}, "Ra": {"effective_coordination_number": 5.37, "oxygen_bond_angstrom": 2.761, "share_of_its_oxygens_on_Si": 0.11, "share_of_its_oxygens_on_Hf": 0.67}}, "Si_O_Si_bridges": 47, "oxygens_on_one_Si": 2, "O_O_bonds": 0}, "structure_from_the_learned_potentials": {"cell_angstrom": [10.5, 10.5, 30.0], "elements": "O O O O O O O O O O Si O O Si O Si O Si Si Si O O Si O Si Si O O O O O O O O O Si Si Si Si O O O O Si Si Si Si O O O O O O Si O Si Si Si O Si Si O O O Si O O O O O O O Hf O O Hf O O O Hf Hf O Hf O Hf Hf Hf Hf O Hf O O Hf O O O Hf Hf Hf O O O O O O O O O O O O Hf Hf O Hf Hf O O O Hf O O Hf O O O O O Hf O O O O O O Hf O O Hf O O O O Hf Ra O O O Ge O Ra O Ge Ra O Ge O O O Ge O O Ra O", "tags": "00000010100110011001011100111000000101111111001101010010101110101011111111121122221111221121212211222221111222121122121111112121212212212211222211111111111111111111", "positions_angstrom": [[5.554, 1.892, 6.364], [6.562, 4.452, 5.856], [10.26, 9.547, 7.801], [0.335, 1.472, 8.92], [4.855, 10.169, 7.728], [3.696, 0.195, 5.388], [9.646, 4.594, 12.175], [0.95, 10.071, 5.474], [1.445, 8.808, 12.657], [6.982, 8.707, 7.829], [5.445, 3.518, 6.658], [8.279, 8.678, 17.6], [4.206, 0.031, 11.46], [2.313, 3.588, 6.292], [0.058, 5.784, 8.067], [3.305, 7.166, 9.423], [7.514, 2.682, 16.148], [0.138, 5.9, 6.452], [1.889, 1.726, 8.524], [2.428, 7.509, 12.477], [4.656, 7.613, 8.633], [1.841, 7.706, 8.845], [5.271, 7.572, 13.461], [8.127, 3.974, 9.86], [2.177, 0.62, 5.848], [10.296, 10.442, 9.13], [6.996, 4.233, 12.192], [1.674, 0.792, 12.084], [8.764, 2.239, 11.712], [8.821, 9.131, 5.771], [3.919, 3.954, 6.2], [5.776, 3.847, 8.248], [0.394, 7.495, 6.103], [2.238, 0.575, 7.456], [6.264, 9.827, 5.588], [5.697, 9.923, 11.594], [7.304, 8.705, 6.216], [3.1, 1.201, 11.384], [1.226, 6.183, 9.089], [3.624, 7.575, 13.588], [8.824, 0.208, 9.833], [6.069, 5.552, 10.115], [3.227, 7.5, 11.042], [3.209, 3.82, 12.686], [7.601, 5.665, 6.298], [6.919, 4.729, 9.052], [8.525, 0.652, 11.361], [5.705, 9.049, 12.957], [7.612, 5.646, 7.92], [2.794, 5.599, 9.185], [9.173, 5.46, 5.852], [9.681, 10.403, 12.298], [2.057, 3.175, 7.839], [10.387, 9.056, 6.259], [0.672, 9.685, 10.27], [5.102, 0.3, 6.244], [5.782, 5.23, 11.664], [5.566, 8.991, 8.594], [1.702, 3.904, 11.957], [0.721, 10.007, 11.851], [8.39, 3.807, 11.449], [7.103, 7.134, 5.761], [4.283, 4.721, 11.848], [1.957, 2.213, 5.425], [0.681, 5.152, 11.89], [1.336, 4.87, 5.942], [5.932, 9.253, 10.143], [5.899, 6.675, 12.299], [3.719, 2.326, 12.317], [0.486, 5.897, 10.481], [2.826, 1.602, 9.84], [6.994, 0.4, 11.793], [6.632, 9.384, 20.842], [3.077, 5.558, 18.953], [1.37, 2.652, 21.058], [1.323, 7.349, 23.08], [9.617, 10.458, 15.747], [8.299, 7.767, 21.009], [8.323, 5.983, 24.556], [10.073, 4.684, 24.185], [4.825, 2.1, 23.083], [4.825, 5.98, 24.552], [8.277, 6.713, 19.162], [8.266, 2.679, 21.011], [1.264, 6.755, 19.123], [1.492, 1.612, 19.151], [6.571, 9.932, 24.182], [6.576, 4.687, 24.183], [1.248, 6.923, 17.027], [10.033, 9.197, 20.776], [6.572, 8.46, 22.79], [1.391, 7.903, 21.005], [1.322, 2.098, 23.084], [3.122, 0.262, 18.903], [1.322, 8.789, 24.605], [8.321, 0.73, 24.559], [3.022, 9.345, 20.506], [9.999, 3.849, 20.67], [10.071, 9.934, 24.183], [3.074, 3.209, 22.798], [10.073, 3.21, 22.797], [8.32, 8.789, 24.602], [4.826, 3.54, 24.609], [8.348, 10.272, 20.4], [4.701, 7.808, 21.016], [7.865, 6.142, 16.857], [5.954, 6.92, 14.751], [4.82, 0.73, 24.555], [10.073, 8.459, 22.793], [3.073, 8.461, 22.793], [1.068, 10.396, 20.234], [8.322, 7.348, 23.078], [4.749, 6.664, 19.374], [1.168, 1.375, 17.236], [4.822, 7.348, 23.078], [3.074, 4.684, 24.185], [1.135, 5.157, 20.454], [1.324, 5.979, 24.553], [6.848, 9.383, 15.742], [6.606, 4.019, 20.525], [6.1, 0.06, 18.227], [4.653, 2.115, 17.056], [4.774, 1.427, 19.148], [4.785, 5.027, 20.741], [8.324, 3.541, 24.609], [6.485, 5.643, 19.081], [10.07, 5.931, 22.597], [3.112, 2.86, 19.138], [8.323, 2.097, 23.085], [4.891, 10.312, 20.581], [1.322, 3.538, 24.612], [3.065, 0.682, 22.598], [8.434, 5.121, 20.438], [3.073, 5.933, 22.598], [10.069, 0.682, 22.599], [2.942, 4.196, 20.654], [4.822, 8.788, 24.606], [6.57, 0.682, 22.598], [9.981, 6.142, 16.382], [3.01, 8.104, 18.963], [1.32, 0.729, 24.557], [6.575, 5.932, 22.595], [6.576, 3.211, 22.795], [3.071, 9.935, 24.183], [9.597, 2.359, 14.567], [0.014, 4.517, 15.544], [6.426, 2.931, 18.756], [5.022, 2.461, 20.924], [6.469, 8.998, 17.515], [10.147, 8.105, 19.167], [8.646, 1.162, 18.098], [9.466, 7.696, 15.156], [6.068, 3.118, 16.952], [2.543, 3.994, 16.531], [1.408, 6.284, 12.82], [8.615, 9.054, 15.826], [5.293, 7.513, 17.24], [3.183, 4.138, 14.205], [9.938, 5.74, 18.398], [6.217, 6.261, 16.327], [10.325, 2.848, 19.029], [5.389, 4.73, 16.525], [1.991, 9.54, 16.466], [6.5, 8.185, 19.22]]}, "structure_after_r2SCAN": {"cell_angstrom": [10.5, 10.5, 30.0], "elements": "O O O O O O O O O O Si O O Si O Si O Si Si Si O O Si O Si Si O O O O O O O O O Si Si Si Si O O O O Si Si Si Si O O O O O O Si O Si Si Si O Si Si O O O Si O O O O O O O Hf O O Hf O O O Hf Hf O Hf O Hf Hf Hf Hf O Hf O O Hf O O O Hf Hf Hf O O O O O O O O O O O O Hf Hf O Hf Hf O O O Hf O O Hf O O O O O Hf O O O O O O Hf O O Hf O O O O Hf Ra O O O Ge O Ra O Ge Ra O Ge O O O Ge O O Ra O", "tags": "00000010100110011001011100111000000101111111001101010010101110101011111111121122221111221121212211222221111222121122121111112121212212212211222211111111111111111111", "positions_angstrom": [[5.554, 1.892, 6.364], [6.562, 4.452, 5.856], [10.26, 9.547, 7.801], [0.335, 1.472, 8.92], [4.855, 10.169, 7.728], [3.696, 0.195, 5.388], [9.734, 4.611, 12.073], [0.95, 10.071, 5.474], [1.524, 8.829, 12.603], [6.982, 8.707, 7.829], [5.445, 3.518, 6.658], [7.984, 10.221, 17.808], [4.277, 0.144, 11.382], [2.313, 3.588, 6.292], [0.058, 5.784, 8.067], [3.309, 7.175, 9.417], [7.062, 4.142, 16.488], [0.138, 5.9, 6.452], [1.889, 1.726, 8.524], [2.484, 7.528, 12.47], [4.656, 7.613, 8.633], [1.874, 7.743, 8.79], [5.326, 7.675, 13.539], [8.14, 3.952, 9.817], [2.177, 0.62, 5.848], [10.296, 10.442, 9.13], [7.141, 4.199, 12.23], [1.722, 0.812, 12.036], [8.873, 2.23, 11.667], [8.821, 9.131, 5.771], [3.919, 3.954, 6.2], [5.776, 3.847, 8.248], [0.394, 7.495, 6.103], [2.238, 0.575, 7.456], [6.264, 9.827, 5.588], [5.738, 10.0, 11.538], [7.304, 8.705, 6.216], [3.129, 1.27, 11.362], [1.224, 6.246, 9.064], [3.688, 7.516, 13.562], [8.837, 0.195, 9.834], [6.112, 5.506, 10.231], [3.275, 7.496, 11.022], [3.165, 3.856, 12.746], [7.601, 5.665, 6.298], [6.919, 4.729, 9.052], [8.6, 0.648, 11.386], [5.694, 9.066, 12.83], [7.612, 5.646, 7.92], [2.772, 5.62, 9.172], [9.173, 5.46, 5.852], [9.735, 10.354, 12.271], [2.057, 3.175, 7.839], [10.387, 9.056, 6.259], [0.72, 9.697, 10.234], [5.102, 0.3, 6.244], [5.896, 5.228, 11.83], [5.566, 8.991, 8.594], [1.842, 4.047, 11.73], [0.774, 10.022, 11.824], [8.484, 3.765, 11.39], [7.103, 7.134, 5.761], [4.404, 4.781, 12.168], [1.957, 2.213, 5.425], [0.752, 5.222, 11.804], [1.336, 4.87, 5.942], [5.962, 9.279, 10.113], [6.126, 6.576, 12.665], [3.729, 2.401, 12.3], [0.484, 6.066, 10.465], [2.851, 1.652, 9.811], [7.048, 0.436, 11.768], [6.294, 10.607, 21.15], [2.714, 6.821, 19.336], [1.021, 3.904, 21.421], [0.967, 8.674, 23.45], [8.854, 11.892, 15.641], [7.912, 9.046, 21.393], [7.966, 7.309, 24.926], [9.717, 6.01, 24.555], [4.469, 3.425, 23.453], [4.469, 7.306, 24.922], [7.966, 7.924, 19.55], [7.907, 3.959, 21.389], [0.921, 8.0, 19.488], [1.115, 2.835, 19.49], [6.215, 11.258, 24.552], [6.219, 6.013, 24.553], [0.926, 8.277, 17.407], [9.652, 10.47, 21.121], [6.215, 9.786, 23.16], [1.047, 9.17, 21.357], [0.966, 3.424, 23.454], [2.772, 1.513, 19.308], [0.965, 10.114, 24.975], [7.965, 2.056, 24.929], [2.685, 10.604, 20.883], [9.667, 5.081, 21.015], [9.715, 11.26, 24.553], [2.718, 4.535, 23.168], [9.717, 4.536, 23.167], [7.964, 10.115, 24.972], [4.47, 4.866, 24.979], [7.988, 11.533, 20.713], [4.401, 9.084, 21.36], [7.54, 7.504, 17.349], [5.915, 7.593, 15.004], [4.463, 2.056, 24.925], [9.717, 9.785, 23.163], [2.717, 9.787, 23.163], [0.709, 11.644, 20.62], [7.966, 8.674, 23.448], [4.404, 7.896, 19.732], [0.755, 2.446, 17.618], [4.466, 8.674, 23.448], [2.718, 6.01, 24.555], [0.781, 6.408, 20.839], [0.967, 7.305, 24.923], [6.338, 10.343, 15.976], [6.252, 5.285, 20.909], [5.655, 1.271, 18.496], [4.274, 3.349, 17.427], [4.412, 2.684, 19.511], [4.42, 6.303, 21.12], [7.968, 4.867, 24.979], [6.142, 6.873, 19.492], [9.714, 7.257, 22.967], [2.719, 4.107, 19.432], [7.967, 3.423, 23.455], [4.566, 11.583, 20.943], [0.966, 4.863, 24.982], [2.709, 2.008, 22.968], [8.104, 6.379, 20.833], [2.717, 7.259, 22.968], [9.712, 2.007, 22.97], [2.603, 5.426, 20.965], [4.466, 10.114, 24.976], [6.214, 2.008, 22.968], [9.674, 7.515, 16.751], [2.699, 9.375, 19.337], [0.964, 2.055, 24.927], [6.218, 7.258, 22.965], [6.219, 4.536, 23.166], [2.715, 11.261, 24.553], [8.968, 3.829, 14.829], [-0.329, 5.922, 15.86], [6.048, 4.171, 19.153], [4.596, 3.761, 21.292], [6.154, 10.234, 17.806], [9.726, 9.317, 19.554], [8.298, 2.448, 18.31], [9.092, 8.996, 15.478], [5.644, 4.409, 17.381], [2.208, 5.071, 16.596], [1.436, 6.318, 12.797], [8.155, 10.371, 15.985], [4.931, 8.726, 17.538], [2.771, 4.035, 14.247], [9.641, 6.983, 18.767], [5.91, 7.459, 16.74], [9.979, 4.089, 19.385], [4.936, 6.023, 17.058], [2.08, 10.752, 16.971], [6.229, 9.416, 19.494]]}, "run_times": ["melt and quench of 2 cells with the learned potential PET-MAD, 64 runs (164 atoms): 2,034 to 4,594 s each on 4 vCPUs (AMD EPYC, Intel Xeon).", "r²SCAN relaxation, 128 runs (164 atoms): 271 to 3,019 s each on 16 vCPUs (AMD EPYC, Intel Xeon).", "HSE06 single point, 4 runs (164 atoms): 438 to 837 s each on 16 vCPUs (AMD EPYC, Intel Xeon)."]}